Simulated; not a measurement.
{"material": "amorphous Si₀.₈In₀.₂O₁.₁₆N₀.₅ on GaN", "family": "amorphous insulators on GaN and silicon carbide", "design": {"channel": "GaN", "host": "Si", "guest": "In", "share": 0.2, "nitrogen": 0.3}, "what": "one periodic stack of amorphous Si₀.₈In₀.₂O₁.₁₆N₀.₅ and GaN(0001), with two interfaces", "formula": "Ga120In10H18N148O62Si40", "method": "Quenched from the melt with the learned potential PET-MAD, and partly relaxed in r²SCAN with the channel's inner planes held. The barriers use this stack's line-up, HSE06 edges for the channel, and dielectric-dependent PBE0 edges for the vibrating glass. The channel is two mirrored halves, whose backs are capped with hydrogen and face each other across a gap.", "check_against_measurements": {"summary": "Barriers for holes were compared with 18 photoemission values from three groups, mostly of simple oxides on GaN. A change of insulator within one group's values was 0.63 eV off, against 1.03 eV for predicting no change, but among the metal oxides alone it was hardly better than predicting no change. Barriers for electrons failed the same check (1.6 eV off, no better than no change), and oxynitrides, the interface's own dipole and the other properties are unchecked.", "properties": {"barrier for holes": {"bar": "missed, with an error in a change of 0.63 eV, where 0.5 was allowed and predicting no change gives 1.03", "least_change_taken_as_resolved": "0.65 eV"}}, "failed": {"barrier for electrons": "an error in a change of 1.63 eV, against a bar of 0.50 and 1.60 for predicting no change"}}, "known_limit": "Against 12 measured cases on GaN and SiC, ten of this method's conduction edges were within about 0.8 eV, as often high as low. MgO's was about 3 eV too low, and that of an oxide of Al and Ti 1.5 eV too high. So a change in the barrier for electrons between insulators was no better than predicting none.", "caveats": ["By our own rule, a cell is partly crystallised if its cations' strongest Bragg peak is over half a perfect crystal's. Glassy ones have 0.15 to 0.4 of it, and some lie between.", "The hybrid's gaps of these glasses can miss those of real films by about 2 eV either way. Silica's is 9.9 eV against a measured 8.9 (Afanas'ev and Stesmans, 2000), and MgO's barriers on GaN are 2.3 eV for holes and 0.1 for electrons, against a measured 1.2 and 2.8 (Supardan and colleagues, 2019)."], "against_photoemission": "This very pair wasn't compared. In the check's SiO₂ on GaN, the barrier for holes is within 0.1 eV of the median of 2 series of measurements (whose values span 1.2 eV). Nitrogen moves the valence edge, and this design may miss by another amount.", "quench_ps": 13.8, "partly_crystallised": false, "strongest_bragg_peak_of_the_cations": 0.201, "barriers_ev": {"electrons": 1.621, "holes": 0.482}, "r2scan_gap_at_one_k_point_ev": 1.073, "largest_force_left_ev_angstrom": 0.063, "structure_from_learned_potential": {"lattice_angstrom": [[9.567, 5.524, 0.0], [-9.567, 5.524, 0.0], [0.0, 0.0, 47.786]], "sites_fractional": [["Ga", 0.0043, 0.5074, 0.585], ["Ga", 0.1648, 0.8367, 0.5839], ["Ga", 0.9813, 0.9855, 0.5879], ["Ga", 0.1542, 0.3272, 0.5847], ["Ga", 0.3303, 0.6693, 0.5883], ["Ga", 0.3362, 0.168, 0.587], ["Ga", 0.4968, 0.4997, 0.5871], ["Ga", 0.6597, 0.8355, 0.5845], ["Ga", 0.4983, 0.9997, 0.5865], ["Ga", 0.6661, 0.3301, 0.5886], ["Ga", 0.825, 0.6588, 0.588], ["Ga", 0.8407, 0.1694, 0.5889], ["N", 0.1681, 0.6708, 0.5721], ["N", 0.3323, 0.0018, 0.5724], ["N", 0.1591, 0.1597, 0.5765], ["N", 0.3254, 0.4966, 0.5754], ["N", 0.4937, 0.8315, 0.5725], ["N", 0.5027, 0.3361, 0.5737], ["N", 0.6635, 0.6691, 0.5737], ["N", 0.8275, 0.0009, 0.5727], ["N", 0.6708, 0.1665, 0.5744], ["N", 0.8309, 0.4958, 0.5741], ["N", 0.9911, 0.8268, 0.5736], ["N", 0.998, 0.3381, 0.5721], ["Ga", 0.1674, 0.667, 0.532], ["Ga", 0.3339, 0.0004, 0.5322], ["Ga", 0.1659, 0.1651, 0.5333], ["Ga", 0.3329, 0.5006, 0.5332], ["Ga", 0.4988, 0.8332, 0.5322], ["Ga", 0.5014, 0.3339, 0.533], ["Ga", 0.6668, 0.6671, 0.5328], ["Ga", 0.8326, 0.0009, 0.5324], ["Ga", 0.6679, 0.167, 0.5334], ["Ga", 0.8324, 0.4989, 0.533], ["Ga", 0.9981, 0.8321, 0.5327], ["Ga", 0.9989, 0.3336, 0.5318], ["N", 0.0, 0.5, 0.5194], ["N", 0.1667, 0.8333, 0.5194], ["N", 0.0, 0.0, 0.5194], ["N", 0.1667, 0.3333, 0.5194], ["N", 0.3333, 0.6667, 0.5194], ["N", 0.3333, 0.1667, 0.5194], ["N", 0.5, 0.5, 0.5194], ["N", 0.6667, 0.8333, 0.5194], ["N", 0.5, 0.0, 0.5194], ["N", 0.6667, 0.3333, 0.5194], ["N", 0.8333, 0.6667, 0.5194], ["N", 0.8333, 0.1667, 0.5194], ["Ga", 0.0, 0.5, 0.4785], ["Ga", 0.1667, 0.8333, 0.4785], ["Ga", 0.0, 0.0, 0.4785], ["Ga", 0.1667, 0.3333, 0.4785], ["Ga", 0.3333, 0.6667, 0.4785], ["Ga", 0.3333, 0.1667, 0.4785], ["Ga", 0.5, 0.5, 0.4785], ["Ga", 0.6667, 0.8333, 0.4785], ["Ga", 0.5, 0.0, 0.4785], ["Ga", 0.6667, 0.3333, 0.4785], ["Ga", 0.8333, 0.6667, 0.4785], ["Ga", 0.8333, 0.1667, 0.4785], ["N", 0.1667, 0.6667, 0.4651], ["N", 0.3333, 1.0, 0.4651], ["N", 0.1667, 0.1667, 0.4651], ["N", 0.3333, 0.5, 0.4651], ["N", 0.5, 0.8333, 0.4651], ["N", 0.5, 0.3333, 0.4651], ["N", 0.6667, 0.6667, 0.4651], ["N", 0.8333, 1.0, 0.4651], ["N", 0.6667, 0.1667, 0.4651], ["N", 0.8333, 0.5, 0.4651], ["N", 0.0, 0.8333, 0.4651], ["N", 1.0, 0.3333, 0.4651], ["Ga", 0.1667, 0.6667, 0.4241], ["Ga", 0.3333, 1.0, 0.4241], ["Ga", 0.1667, 0.1667, 0.4241], ["Ga", 0.3333, 0.5, 0.4241], ["Ga", 0.5, 0.8333, 0.4241], ["Ga", 0.5, 0.3333, 0.4241], ["Ga", 0.6667, 0.6667, 0.4241], ["Ga", 0.8333, 1.0, 0.4241], ["Ga", 0.6667, 0.1667, 0.4241], ["Ga", 0.8333, 0.5, 0.4241], ["Ga", 0.0, 0.8333, 0.4241], ["Ga", 1.0, 0.3333, 0.4241], ["N", 0.0, 0.5, 0.4107], ["N", 0.1667, 0.8333, 0.4107], ["N", 0.0, 0.0, 0.4107], ["N", 0.1667, 0.3333, 0.4107], ["N", 0.3333, 0.6667, 0.4107], ["N", 0.3333, 0.1667, 0.4107], ["N", 0.5, 0.5, 0.4107], ["N", 0.6667, 0.8333, 0.4107], ["N", 0.5, 0.0, 0.4107], ["N", 0.6667, 0.3333, 0.4107], ["N", 0.8333, 0.6667, 0.4107], ["N", 0.8333, 0.1667, 0.4107], ["Ga", 0.0, 0.5, 0.3698], ["Ga", 0.1667, 0.8333, 0.3698], ["Ga", 0.0, 0.0, 0.3698], ["Ga", 0.1667, 0.3333, 0.3698], ["Ga", 0.3333, 0.6667, 0.3698], ["Ga", 0.3333, 0.1667, 0.3698], ["Ga", 0.5, 0.5, 0.3698], ["Ga", 0.6667, 0.8333, 0.3698], ["Ga", 0.5, 0.0, 0.3698], ["Ga", 0.6667, 0.3333, 0.3698], ["Ga", 0.8333, 0.6667, 0.3698], ["Ga", 0.8333, 0.1667, 0.3698], ["N", 0.1667, 0.6667, 0.3564], ["N", 0.3333, 1.0, 0.3564], ["N", 0.1667, 0.1667, 0.3564], ["N", 0.3333, 0.5, 0.3564], ["N", 0.5, 0.8333, 0.3564], ["N", 0.5, 0.3333, 0.3564], ["N", 0.6667, 0.6667, 0.3564], ["N", 0.8333, 1.0, 0.3564], ["N", 0.6667, 0.1667, 0.3564], ["N", 0.8333, 0.5, 0.3564], ["N", 0.0, 0.8333, 0.3564], ["N", 1.0, 0.3333, 0.3564], ["H", 0.3333, 1.0, 0.335], ["H", 0.1667, 0.1667, 0.335], ["H", 0.3333, 0.5, 0.335], ["H", 0.5, 0.8333, 0.335], ["H", 0.6667, 0.6667, 0.335], ["H", 0.6667, 0.1667, 0.335], ["H", 0.8333, 0.5, 0.335], ["H", 0.0, 0.8333, 0.335], ["H", 1.0, 0.3333, 0.335], ["Ga", 0.0085, 0.5055, 0.9986], ["Ga", 0.1806, 0.8438, 0.9998], ["Ga", 0.9917, 0.9983, 0.0013], ["Ga", 0.1637, 0.3342, 0.9949], ["Ga", 0.3503, 0.6726, 0.0018], ["Ga", 0.3357, 0.1689, 0.0002], ["Ga", 0.5036, 0.5024, 0.9978], ["Ga", 0.6509, 0.8293, 1.0], ["Ga", 0.506, 0.0054, 0.004], ["Ga", 0.6699, 0.3382, 0.0059], ["Ga", 0.8449, 0.6726, 0.9965], ["Ga", 0.8364, 0.1701, 0.9995], ["N", 0.177, 0.6725, 0.0119], ["N", 0.3418, 0.0096, 0.0154], ["N", 0.162, 0.1661, 0.0118], ["N", 0.3336, 0.4973, 0.0126], ["N", 0.4999, 0.8388, 0.0175], ["N", 0.5029, 0.338, 0.0139], ["N", 0.6746, 0.6705, 0.011], ["N", 0.8247, 0.9961, 0.0129], ["N", 0.6762, 0.1768, 0.015], ["N", 0.8395, 0.5062, 0.0122], ["N", 0.0074, 0.8387, 0.0123], ["N", 0.0049, 0.3389, 0.0125], ["Ga", 0.1687, 0.6677, 0.0537], ["Ga", 0.3341, 0.0012, 0.0553], ["Ga", 0.1659, 0.1676, 0.0535], ["Ga", 0.3326, 0.4985, 0.0535], ["Ga", 0.5, 0.8332, 0.0565], ["Ga", 0.499, 0.3341, 0.0549], ["Ga", 0.6679, 0.6669, 0.0529], ["Ga", 0.8314, 0.9992, 0.0543], ["Ga", 0.6686, 0.1674, 0.0557], ["Ga", 0.836, 0.5027, 0.0544], ["Ga", 0.001, 0.834, 0.0539], ["Ga", 0.002, 0.3346, 0.0534], ["N", 0.0, 0.5, 0.0677], ["N", 0.1667, 0.8333, 0.0677], ["N", 0.0, 0.0, 0.0677], ["N", 0.1667, 0.3333, 0.0677], ["N", 0.3333, 0.6667, 0.0677], ["N", 0.3333, 0.1667, 0.0677], ["N", 0.5, 0.5, 0.0677], ["N", 0.6667, 0.8333, 0.0677], ["N", 0.5, 0.0, 0.0677], ["N", 0.6667, 0.3333, 0.0677], ["N", 0.8333, 0.6667, 0.0677], ["N", 0.8333, 0.1667, 0.0677], ["Ga", 0.0, 0.5, 0.1087], ["Ga", 0.1667, 0.8333, 0.1087], ["Ga", 0.0, 0.0, 0.1087], ["Ga", 0.1667, 0.3333, 0.1087], ["Ga", 0.3333, 0.6667, 0.1087], ["Ga", 0.3333, 0.1667, 0.1087], ["Ga", 0.5, 0.5, 0.1087], ["Ga", 0.6667, 0.8333, 0.1087], ["Ga", 0.5, 0.0, 0.1087], ["Ga", 0.6667, 0.3333, 0.1087], ["Ga", 0.8333, 0.6667, 0.1087], ["Ga", 0.8333, 0.1667, 0.1087], ["N", 0.1667, 0.6667, 0.1221], ["N", 0.3333, 1.0, 0.1221], ["N", 0.1667, 0.1667, 0.1221], ["N", 0.3333, 0.5, 0.1221], ["N", 0.5, 0.8333, 0.1221], ["N", 0.5, 0.3333, 0.1221], ["N", 0.6667, 0.6667, 0.1221], ["N", 0.8333, 1.0, 0.1221], ["N", 0.6667, 0.1667, 0.1221], ["N", 0.8333, 0.5, 0.1221], ["N", 0.0, 0.8333, 0.1221], ["N", 1.0, 0.3333, 0.1221], ["Ga", 0.1667, 0.6667, 0.163], ["Ga", 0.3333, 1.0, 0.163], ["Ga", 0.1667, 0.1667, 0.163], ["Ga", 0.3333, 0.5, 0.163], ["Ga", 0.5, 0.8333, 0.163], ["Ga", 0.5, 0.3333, 0.163], ["Ga", 0.6667, 0.6667, 0.163], ["Ga", 0.8333, 1.0, 0.163], ["Ga", 0.6667, 0.1667, 0.163], ["Ga", 0.8333, 0.5, 0.163], ["Ga", 0.0, 0.8333, 0.163], ["Ga", 1.0, 0.3333, 0.163], ["N", 0.0, 0.5, 0.1764], ["N", 0.1667, 0.8333, 0.1764], ["N", 0.0, 0.0, 0.1764], ["N", 0.1667, 0.3333, 0.1764], ["N", 0.3333, 0.6667, 0.1764], ["N", 0.3333, 0.1667, 0.1764], ["N", 0.5, 0.5, 0.1764], ["N", 0.6667, 0.8333, 0.1764], ["N", 0.5, 0.0, 0.1764], ["N", 0.6667, 0.3333, 0.1764], ["N", 0.8333, 0.6667, 0.1764], ["N", 0.8333, 0.1667, 0.1764], ["Ga", 0.0, 0.5, 0.2174], ["Ga", 0.1667, 0.8333, 0.2174], ["Ga", 0.0, 0.0, 0.2174], ["Ga", 0.1667, 0.3333, 0.2174], ["Ga", 0.3333, 0.6667, 0.2174], ["Ga", 0.3333, 0.1667, 0.2174], ["Ga", 0.5, 0.5, 0.2174], ["Ga", 0.6667, 0.8333, 0.2174], ["Ga", 0.5, 0.0, 0.2174], ["Ga", 0.6667, 0.3333, 0.2174], ["Ga", 0.8333, 0.6667, 0.2174], ["Ga", 0.8333, 0.1667, 0.2174], ["N", 0.1667, 0.6667, 0.2308], ["N", 0.3333, 1.0, 0.2308], ["N", 0.1667, 0.1667, 0.2308], ["N", 0.3333, 0.5, 0.2308], ["N", 0.5, 0.8333, 0.2308], ["N", 0.5, 0.3333, 0.2308], ["N", 0.6667, 0.6667, 0.2308], ["N", 0.8333, 1.0, 0.2308], ["N", 0.6667, 0.1667, 0.2308], ["N", 0.8333, 0.5, 0.2308], ["N", 0.0, 0.8333, 0.2308], ["N", 1.0, 0.3333, 0.2308], ["H", 0.3333, 1.0, 0.2521], ["H", 0.1667, 0.1667, 0.2521], ["H", 0.3333, 0.5, 0.2521], ["H", 0.5, 0.8333, 0.2521], ["H", 0.6667, 0.6667, 0.2521], ["H", 0.6667, 0.1667, 0.2521], ["H", 0.8333, 0.5, 0.2521], ["H", 0.0, 0.8333, 0.2521], ["H", 1.0, 0.3333, 0.2521], ["Si", 0.8891, 0.8078, 0.823], ["N", 0.1967, 0.3333, 0.9562], ["O", 0.6035, 0.6583, 0.7646], ["N", 0.9015, 0.7006, 0.9575], ["N", 0.9088, 0.4176, 0.6873], ["O", 0.1388, 0.147, 0.7165], ["O", 0.1851, 0.4827, 0.8327], ["In", 0.8717, 0.9277, 0.7052], ["O", 0.6819, 0.7186, 0.9352], ["N", 0.2171, 0.6458, 0.7644], ["Si", 0.5173, 0.6381, 0.944], ["N", 0.7161, 0.0304, 0.9234], ["In", 0.1843, 0.8581, 0.8839], ["O", 0.6441, 0.0403, 0.8443], ["O", 0.5485, 0.291, 0.7121], ["N", 0.939, 0.214, 0.6248], ["In", 0.7549, 0.0337, 0.812], ["O", 0.5847, 0.534, 0.7183], ["N", 0.4322, 0.3888, 0.801], ["O", 0.6131, 0.4564, 0.6683], ["N", 0.9369, 0.8031, 0.6838], ["Si", 0.9233, 0.8281, 0.758], ["Si", 0.1858, 0.2375, 0.6866], ["Si", 0.6589, 0.8282, 0.757], ["N", 0.9154, 0.9423, 0.6257], ["Si", 0.1997, 0.6639, 0.7296], ["Si", 0.316, 0.0281, 0.9447], ["O", 0.4585, 0.125, 0.6707], ["Si", 0.9044, 0.2908, 0.7633], ["Si", 0.6643, 0.5702, 0.7481], ["In", 0.5296, 0.5975, 0.8196], ["N", 0.0796, 0.6469, 0.8051], ["O", 0.2863, 0.1138, 0.8195], ["O", 0.5881, 0.0047, 0.971], ["O", 0.6789, 0.2473, 0.9442], ["N", 0.134, 0.0311, 0.8717], ["O", 0.4493, 0.0271, 0.9282], ["Si", 0.2735, 0.2448, 0.7993], ["Si", 0.5021, 0.148, 0.6379], ["Si", 0.4695, 0.1273, 0.7044], ["O", 0.3419, 0.7874, 0.7167], ["In", 0.9547, 0.6289, 0.6925], ["Si", 0.5201, 0.4049, 0.6965], ["In", 0.2234, 0.603, 0.9105], ["O", 0.0723, 0.6891, 0.7273], ["O", 0.9349, 0.8572, 0.9101], ["O", 0.8355, 0.4943, 0.9197], ["N", 0.3293, 0.7122, 0.6272], ["In", 0.9348, 0.3602, 0.8731], ["O", 0.5481, 0.0429, 0.7126], ["Si", 0.8478, 0.7961, 0.9392], ["Si", 0.0744, 0.3359, 0.8182], ["O", 0.9411, 0.2684, 0.7311], ["Si", 0.0544, 0.5281, 0.7789], ["N", 0.7405, 0.6405, 0.8261], ["N", 0.3092, 0.3149, 0.9126], ["O", 0.3545, 0.3431, 0.6895], ["O", 0.1474, 0.7122, 0.6689], ["O", 0.6399, 0.4355, 0.7656], ["Si", 0.0704, 0.0159, 0.9039], ["Si", 0.9639, 0.6075, 0.9395], ["In", 0.0838, 0.9175, 0.6541], ["O", 0.8789, 0.9393, 0.9579], ["N", 0.4329, 0.6511, 0.9145], ["O", 0.1465, 0.8186, 0.6226], ["O", 0.3187, 0.0589, 0.7201], ["N", 0.3519, 0.1804, 0.9609], ["Si", 0.0197, 0.3802, 0.7054], ["O", 0.3962, 0.2717, 0.8623], ["Si", 0.6077, 0.0753, 0.941], ["N", 0.4338, 0.6454, 0.8534], ["O", 0.6811, 0.7137, 0.6586], ["O", 0.5439, 0.5236, 0.8822], ["Si", 0.4809, 0.8529, 0.6398], ["O", 0.7816, 0.1569, 0.7773], ["Si", 0.4991, 0.8791, 0.7069], ["O", 0.9061, 0.4453, 0.7615], ["O", 0.9385, 0.2511, 0.8376], ["Si", 0.6438, 0.5669, 0.6431], ["Si", 0.1441, 0.3004, 0.921], ["Si", 0.1986, 0.0716, 0.7374], ["O", 0.7393, 0.2613, 0.8902], ["N", 0.1832, 0.6857, 0.8612], ["O", 0.858, 0.9302, 0.8287], ["O", 0.0402, 0.5378, 0.6239], ["O", 0.6164, 0.8688, 0.7858], ["O", 0.671, 0.8016, 0.8811], ["Si", 0.4485, 0.3608, 0.8913], ["Si", 0.2473, 0.7527, 0.7916], ["O", 0.832, 0.6688, 0.7448], ["Si", 0.3476, 0.326, 0.9482], ["O", 0.8972, 0.1822, 0.9635], ["O", 0.5588, 0.3313, 0.908], ["O", 0.6277, 0.854, 0.625], ["O", 0.5006, 0.1789, 0.7861], ["Si", 0.0423, 0.6557, 0.8394], ["N", 0.2547, 0.1423, 0.7702], ["N", 0.0153, 0.1242, 0.9172], ["O", 0.4996, 0.7226, 0.9711], ["O", 0.5042, 0.513, 0.6247], ["O", 0.661, 0.2843, 0.6284], ["O", 0.2927, 0.9126, 0.7847], ["O", 0.6543, 0.3655, 0.8197], ["N", 0.0902, 0.396, 0.9026], ["O", 0.0855, 0.3074, 0.6847], ["O", 0.3523, 0.7489, 0.8144], ["Si", 0.8712, 0.0714, 0.9394], ["O", 0.7789, 0.5966, 0.6244], ["O", 0.3574, 0.0074, 0.8619], ["O", 0.0728, 0.9155, 0.7426], ["O", 0.3835, 0.1708, 0.6234], ["O", 0.0095, 0.7871, 0.8412], ["O", 0.5069, 0.8534, 0.6733], ["O", 0.1957, 0.9965, 0.9211], ["O", 0.9471, 0.8217, 0.7909], ["In", 0.6812, 0.9921, 0.881], ["Si", 0.2922, 0.6465, 0.8418], ["Si", 0.5568, 0.3443, 0.7923], ["N", 0.8954, 0.51, 0.8502], ["Si", 0.9654, 0.1002, 0.6459], ["In", 0.8824, 0.3447, 0.6475], ["Si", 0.7623, 0.5071, 0.8345], ["O", 0.0189, 0.5319, 0.9607], ["N", 0.1269, 0.1331, 0.6579], ["Si", 0.7048, 0.3371, 0.9151], ["Si", 0.1688, 0.69, 0.6372], ["O", 0.145, 0.2381, 0.8148], ["N", 0.0488, 0.3724, 0.7855], ["O", 0.594, 0.8386, 0.7263], ["Si", 0.5239, 0.6623, 0.8836], ["O", 0.0985, 0.6977, 0.9174], ["N", 0.8327, 0.9086, 0.7484], ["O", 0.1634, 0.5139, 0.7163], ["N", 0.4878, 0.4815, 0.9582], ["Si", 0.7607, 0.8692, 0.6459], ["N", 0.501, 0.0028, 0.6262], ["Si", 0.3366, 0.0694, 0.7893], ["O", 0.2518, 0.8911, 0.9644], ["N", 0.8242, 0.0062, 0.6689], ["Si", 0.2923, 0.1059, 0.8564]]}, "structure_after_r2scan": {"lattice_angstrom": [[9.567, 5.524, 0.0], [-9.567, 5.524, 0.0], [0.0, 0.0, 47.786]], "sites_fractional": [["Ga", 0.0058, 0.5063, 0.5851], ["Ga", 0.1664, 0.8344, 0.5839], ["Ga", 0.9842, 0.9826, 0.5881], ["Ga", 0.1479, 0.3206, 0.5881], ["Ga", 0.3325, 0.6667, 0.5887], ["Ga", 0.3388, 0.1664, 0.5876], ["Ga", 0.4962, 0.4968, 0.5877], ["Ga", 0.6617, 0.8336, 0.5851], ["Ga", 0.4997, 0.9966, 0.5871], ["Ga", 0.6678, 0.3277, 0.5893], ["Ga", 0.8251, 0.6562, 0.5882], ["Ga", 0.8434, 0.1674, 0.5885], ["N", 0.1706, 0.6691, 0.5722], ["N", 0.3343, 0.9999, 0.5726], ["N", 0.1609, 0.1578, 0.577], ["N", 0.3232, 0.4916, 0.5763], ["N", 0.4959, 0.8293, 0.5727], ["N", 0.5046, 0.3347, 0.574], ["N", 0.6637, 0.6667, 0.5739], ["N", 0.8296, 0.9985, 0.5729], ["N", 0.6717, 0.1641, 0.5746], ["N", 0.832, 0.4941, 0.5743], ["N", 0.9923, 0.8236, 0.5735], ["N", 0.998, 0.3369, 0.5722], ["Ga", 0.1678, 0.6669, 0.5321], ["Ga", 0.3342, 0.0004, 0.5324], ["Ga", 0.1661, 0.1655, 0.5339], ["Ga", 0.3316, 0.499, 0.534], ["Ga", 0.499, 0.833, 0.5325], ["Ga", 0.5016, 0.3338, 0.5333], ["Ga", 0.6666, 0.6668, 0.533], ["Ga", 0.8328, 0.0005, 0.5325], ["Ga", 0.668, 0.1668, 0.5336], ["Ga", 0.8325, 0.4987, 0.5332], ["Ga", 0.9982, 0.8318, 0.5328], ["Ga", 0.9995, 0.3337, 0.5321], ["N", 0.0, 0.5, 0.5194], ["N", 0.1667, 0.8333, 0.5194], ["N", 0.0, 0.0, 0.5194], ["N", 0.1667, 0.3333, 0.5194], ["N", 0.3333, 0.6667, 0.5194], ["N", 0.3333, 0.1667, 0.5194], ["N", 0.5, 0.5, 0.5194], ["N", 0.6667, 0.8333, 0.5194], ["N", 0.5, 0.0, 0.5194], ["N", 0.6667, 0.3333, 0.5194], ["N", 0.8333, 0.6667, 0.5194], ["N", 0.8333, 0.1667, 0.5194], ["Ga", 0.0, 0.5, 0.4785], ["Ga", 0.1667, 0.8333, 0.4785], ["Ga", 0.0, 0.0, 0.4785], ["Ga", 0.1667, 0.3333, 0.4785], ["Ga", 0.3333, 0.6667, 0.4785], ["Ga", 0.3333, 0.1667, 0.4785], ["Ga", 0.5, 0.5, 0.4785], ["Ga", 0.6667, 0.8333, 0.4785], ["Ga", 0.5, 0.0, 0.4785], ["Ga", 0.6667, 0.3333, 0.4785], ["Ga", 0.8333, 0.6667, 0.4785], ["Ga", 0.8333, 0.1667, 0.4785], ["N", 0.1667, 0.6667, 0.4651], ["N", 0.3333, 1.0, 0.4651], ["N", 0.1667, 0.1667, 0.4651], ["N", 0.3333, 0.5, 0.4651], ["N", 0.5, 0.8333, 0.4651], ["N", 0.5, 0.3333, 0.4651], ["N", 0.6667, 0.6667, 0.4651], ["N", 0.8333, 1.0, 0.4651], ["N", 0.6667, 0.1667, 0.4651], ["N", 0.8333, 0.5, 0.4651], ["N", 0.0, 0.8333, 0.4651], ["N", 1.0, 0.3333, 0.4651], ["Ga", 0.1667, 0.6667, 0.4241], ["Ga", 0.3333, 1.0, 0.4241], ["Ga", 0.1667, 0.1667, 0.4241], ["Ga", 0.3333, 0.5, 0.4241], ["Ga", 0.5, 0.8333, 0.4241], ["Ga", 0.5, 0.3333, 0.4241], ["Ga", 0.6667, 0.6667, 0.4241], ["Ga", 0.8333, 1.0, 0.4241], ["Ga", 0.6667, 0.1667, 0.4241], ["Ga", 0.8333, 0.5, 0.4241], ["Ga", 0.0, 0.8333, 0.4241], ["Ga", 1.0, 0.3333, 0.4241], ["N", 0.0, 0.5, 0.4107], ["N", 0.1667, 0.8333, 0.4107], ["N", 0.0, 0.0, 0.4107], ["N", 0.1667, 0.3333, 0.4107], ["N", 0.3333, 0.6667, 0.4107], ["N", 0.3333, 0.1667, 0.4107], ["N", 0.5, 0.5, 0.4107], ["N", 0.6667, 0.8333, 0.4107], ["N", 0.5, 0.0, 0.4107], ["N", 0.6667, 0.3333, 0.4107], ["N", 0.8333, 0.6667, 0.4107], ["N", 0.8333, 0.1667, 0.4107], ["Ga", 0.0, 0.5, 0.3698], ["Ga", 0.1667, 0.8333, 0.3698], ["Ga", 0.0, 0.0, 0.3698], ["Ga", 0.1667, 0.3333, 0.3698], ["Ga", 0.3333, 0.6667, 0.3698], ["Ga", 0.3333, 0.1667, 0.3698], ["Ga", 0.5, 0.5, 0.3698], ["Ga", 0.6667, 0.8333, 0.3698], ["Ga", 0.5, 0.0, 0.3698], ["Ga", 0.6667, 0.3333, 0.3698], ["Ga", 0.8333, 0.6667, 0.3698], ["Ga", 0.8333, 0.1667, 0.3698], ["N", 0.1667, 0.6667, 0.3564], ["N", 0.3333, 1.0, 0.3564], ["N", 0.1667, 0.1667, 0.3564], ["N", 0.3333, 0.5, 0.3564], ["N", 0.5, 0.8333, 0.3564], ["N", 0.5, 0.3333, 0.3564], ["N", 0.6667, 0.6667, 0.3564], ["N", 0.8333, 1.0, 0.3564], ["N", 0.6667, 0.1667, 0.3564], ["N", 0.8333, 0.5, 0.3564], ["N", 0.0, 0.8333, 0.3564], ["N", 1.0, 0.3333, 0.3564], ["H", 0.3333, 1.0, 0.335], ["H", 0.1667, 0.1667, 0.335], ["H", 0.3333, 0.5, 0.335], ["H", 0.5, 0.8333, 0.335], ["H", 0.6667, 0.6667, 0.335], ["H", 0.6667, 0.1667, 0.335], ["H", 0.8333, 0.5, 0.335], ["H", 0.0, 0.8333, 0.335], ["H", 1.0, 0.3333, 0.335], ["Ga", 0.0058, 0.5034, 0.9986], ["Ga", 0.1778, 0.8417, 0.9998], ["Ga", 0.9884, 0.9956, 0.0004], ["Ga", 0.1619, 0.3317, 0.995], ["Ga", 0.3469, 0.6698, 0.001], ["Ga", 0.333, 0.1663, 0.0002], ["Ga", 0.5009, 0.5007, 0.9976], ["Ga", 0.6479, 0.8284, 0.9995], ["Ga", 0.5038, 0.0024, 0.004], ["Ga", 0.6672, 0.3357, 0.0051], ["Ga", 0.8424, 0.6702, 0.9965], ["Ga", 0.8344, 0.1681, 0.9996], ["N", 0.1744, 0.6708, 0.012], ["N", 0.3401, 0.0075, 0.0153], ["N", 0.1597, 0.1634, 0.0118], ["N", 0.3316, 0.4955, 0.0127], ["N", 0.4967, 0.8352, 0.0174], ["N", 0.5008, 0.3364, 0.0138], ["N", 0.672, 0.6697, 0.0108], ["N", 0.8227, 0.9946, 0.0131], ["N", 0.674, 0.1751, 0.0149], ["N", 0.8369, 0.5039, 0.0123], ["N", 0.0051, 0.8369, 0.0123], ["N", 0.0031, 0.3373, 0.0126], ["Ga", 0.1687, 0.6675, 0.0535], ["Ga", 0.3339, 0.0011, 0.0552], ["Ga", 0.1652, 0.167, 0.0532], ["Ga", 0.3323, 0.4984, 0.0533], ["Ga", 0.4996, 0.8327, 0.0564], ["Ga", 0.4989, 0.3341, 0.0546], ["Ga", 0.6675, 0.6669, 0.0527], ["Ga", 0.8312, 0.9989, 0.0541], ["Ga", 0.6684, 0.1675, 0.0554], ["Ga", 0.8353, 0.5021, 0.0541], ["Ga", 0.0008, 0.8341, 0.0537], ["Ga", 0.002, 0.3345, 0.0533], ["N", 0.0, 0.5, 0.0677], ["N", 0.1667, 0.8333, 0.0677], ["N", 0.0, 0.0, 0.0677], ["N", 0.1667, 0.3333, 0.0677], ["N", 0.3333, 0.6667, 0.0677], ["N", 0.3333, 0.1667, 0.0677], ["N", 0.5, 0.5, 0.0677], ["N", 0.6667, 0.8333, 0.0677], ["N", 0.5, 0.0, 0.0677], ["N", 0.6667, 0.3333, 0.0677], ["N", 0.8333, 0.6667, 0.0677], ["N", 0.8333, 0.1667, 0.0677], ["Ga", 0.0, 0.5, 0.1087], ["Ga", 0.1667, 0.8333, 0.1087], ["Ga", 0.0, 0.0, 0.1087], ["Ga", 0.1667, 0.3333, 0.1087], ["Ga", 0.3333, 0.6667, 0.1087], ["Ga", 0.3333, 0.1667, 0.1087], ["Ga", 0.5, 0.5, 0.1087], ["Ga", 0.6667, 0.8333, 0.1087], ["Ga", 0.5, 0.0, 0.1087], ["Ga", 0.6667, 0.3333, 0.1087], ["Ga", 0.8333, 0.6667, 0.1087], ["Ga", 0.8333, 0.1667, 0.1087], ["N", 0.1667, 0.6667, 0.1221], ["N", 0.3333, 1.0, 0.1221], ["N", 0.1667, 0.1667, 0.1221], ["N", 0.3333, 0.5, 0.1221], ["N", 0.5, 0.8333, 0.1221], ["N", 0.5, 0.3333, 0.1221], ["N", 0.6667, 0.6667, 0.1221], ["N", 0.8333, 1.0, 0.1221], ["N", 0.6667, 0.1667, 0.1221], ["N", 0.8333, 0.5, 0.1221], ["N", 0.0, 0.8333, 0.1221], ["N", 1.0, 0.3333, 0.1221], ["Ga", 0.1667, 0.6667, 0.163], ["Ga", 0.3333, 1.0, 0.163], ["Ga", 0.1667, 0.1667, 0.163], ["Ga", 0.3333, 0.5, 0.163], ["Ga", 0.5, 0.8333, 0.163], ["Ga", 0.5, 0.3333, 0.163], ["Ga", 0.6667, 0.6667, 0.163], ["Ga", 0.8333, 1.0, 0.163], ["Ga", 0.6667, 0.1667, 0.163], ["Ga", 0.8333, 0.5, 0.163], ["Ga", 0.0, 0.8333, 0.163], ["Ga", 1.0, 0.3333, 0.163], ["N", 0.0, 0.5, 0.1764], ["N", 0.1667, 0.8333, 0.1764], ["N", 0.0, 0.0, 0.1764], ["N", 0.1667, 0.3333, 0.1764], ["N", 0.3333, 0.6667, 0.1764], ["N", 0.3333, 0.1667, 0.1764], ["N", 0.5, 0.5, 0.1764], ["N", 0.6667, 0.8333, 0.1764], ["N", 0.5, 0.0, 0.1764], ["N", 0.6667, 0.3333, 0.1764], ["N", 0.8333, 0.6667, 0.1764], ["N", 0.8333, 0.1667, 0.1764], ["Ga", 0.0, 0.5, 0.2174], ["Ga", 0.1667, 0.8333, 0.2174], ["Ga", 0.0, 0.0, 0.2174], ["Ga", 0.1667, 0.3333, 0.2174], ["Ga", 0.3333, 0.6667, 0.2174], ["Ga", 0.3333, 0.1667, 0.2174], ["Ga", 0.5, 0.5, 0.2174], ["Ga", 0.6667, 0.8333, 0.2174], ["Ga", 0.5, 0.0, 0.2174], ["Ga", 0.6667, 0.3333, 0.2174], ["Ga", 0.8333, 0.6667, 0.2174], ["Ga", 0.8333, 0.1667, 0.2174], ["N", 0.1667, 0.6667, 0.2308], ["N", 0.3333, 1.0, 0.2308], ["N", 0.1667, 0.1667, 0.2308], ["N", 0.3333, 0.5, 0.2308], ["N", 0.5, 0.8333, 0.2308], ["N", 0.5, 0.3333, 0.2308], ["N", 0.6667, 0.6667, 0.2308], ["N", 0.8333, 1.0, 0.2308], ["N", 0.6667, 0.1667, 0.2308], ["N", 0.8333, 0.5, 0.2308], ["N", 0.0, 0.8333, 0.2308], ["N", 1.0, 0.3333, 0.2308], ["H", 0.3333, 1.0, 0.2521], ["H", 0.1667, 0.1667, 0.2521], ["H", 0.3333, 0.5, 0.2521], ["H", 0.5, 0.8333, 0.2521], ["H", 0.6667, 0.6667, 0.2521], ["H", 0.6667, 0.1667, 0.2521], ["H", 0.8333, 0.5, 0.2521], ["H", 0.0, 0.8333, 0.2521], ["H", 1.0, 0.3333, 0.2521], ["Si", 0.8981, 0.8011, 0.824], ["N", 0.1954, 0.3292, 0.9564], ["O", 0.6085, 0.6459, 0.7648], ["N", 0.8977, 0.6945, 0.9575], ["N", 0.9194, 0.4134, 0.6874], ["O", 0.1394, 0.1343, 0.7165], ["O", 0.1868, 0.4719, 0.8334], ["In", 0.8851, 0.9273, 0.7061], ["O", 0.6797, 0.7213, 0.9372], ["N", 0.2179, 0.6366, 0.7651], ["Si", 0.512, 0.6349, 0.9435], ["N", 0.7146, 0.0225, 0.9243], ["In", 0.1727, 0.8478, 0.8836], ["O", 0.6484, 0.0295, 0.8453], ["O", 0.5571, 0.2835, 0.7122], ["N", 0.9618, 0.2158, 0.6236], ["In", 0.769, 0.0297, 0.8141], ["O", 0.5945, 0.5256, 0.7188], ["N", 0.4364, 0.3868, 0.8011], ["O", 0.6161, 0.4508, 0.6684], ["N", 0.9406, 0.7976, 0.6844], ["Si", 0.9304, 0.819, 0.759], ["Si", 0.192, 0.2291, 0.6871], ["Si", 0.6662, 0.8177, 0.7586], ["N", 0.921, 0.9369, 0.626], ["Si", 0.2038, 0.6531, 0.7302], ["Si", 0.3138, 0.0239, 0.9446], ["O", 0.4636, 0.1183, 0.671], ["Si", 0.9079, 0.2775, 0.7637], ["Si", 0.6725, 0.5592, 0.7488], ["In", 0.5473, 0.6199, 0.8153], ["N", 0.08, 0.6336, 0.8059], ["O", 0.2891, 0.1072, 0.82], ["O", 0.5889, 0.9987, 0.9717], ["O", 0.6758, 0.2395, 0.9452], ["N", 0.1294, 0.0251, 0.8718], ["O", 0.4473, 0.0196, 0.9291], ["Si", 0.2796, 0.2419, 0.7997], ["Si", 0.5106, 0.1447, 0.6384], ["Si", 0.4743, 0.1195, 0.7048], ["O", 0.3449, 0.7749, 0.7165], ["In", 0.9584, 0.6237, 0.693], ["Si", 0.5267, 0.3971, 0.697], ["In", 0.2219, 0.5981, 0.9067], ["O", 0.0768, 0.6787, 0.7275], ["O", 0.9319, 0.8533, 0.9107], ["O", 0.8279, 0.4858, 0.9204], ["N", 0.3349, 0.7086, 0.6278], ["In", 0.9274, 0.3449, 0.8733], ["O", 0.551, 0.034, 0.7134], ["Si", 0.8457, 0.7923, 0.9397], ["Si", 0.0786, 0.3262, 0.8186], ["O", 0.9447, 0.2567, 0.7313], ["Si", 0.0555, 0.5163, 0.7794], ["N", 0.747, 0.6374, 0.8266], ["N", 0.3062, 0.3106, 0.9128], ["O", 0.3601, 0.3348, 0.6912], ["O", 0.1517, 0.7129, 0.6689], ["O", 0.6463, 0.4257, 0.7666], ["Si", 0.0679, 0.0117, 0.904], ["Si", 0.9594, 0.6006, 0.9393], ["In", 0.0897, 0.9082, 0.6552], ["O", 0.8828, 0.9372, 0.959], ["N", 0.4317, 0.6463, 0.9132], ["O", 0.1526, 0.8155, 0.6225], ["O", 0.3238, 0.0531, 0.7203], ["N", 0.351, 0.1769, 0.961], ["Si", 0.0248, 0.3704, 0.706], ["O", 0.394, 0.2629, 0.8628], ["Si", 0.6058, 0.0676, 0.9414], ["N", 0.4414, 0.639, 0.8522], ["O", 0.6835, 0.7097, 0.6593], ["O", 0.5456, 0.5143, 0.8833], ["Si", 0.4875, 0.8484, 0.6407], ["O", 0.788, 0.1386, 0.7773], ["Si", 0.5034, 0.8706, 0.7081], ["O", 0.9079, 0.4311, 0.7617], ["O", 0.9403, 0.2399, 0.8376], ["Si", 0.6461, 0.5634, 0.6437], ["Si", 0.1416, 0.2958, 0.9212], ["Si", 0.2034, 0.0636, 0.738], ["O", 0.7338, 0.251, 0.8911], ["N", 0.187, 0.6742, 0.8619], ["O", 0.8726, 0.9271, 0.8298], ["O", 0.0463, 0.5349, 0.6241], ["O", 0.6282, 0.8424, 0.7901], ["O", 0.6757, 0.7905, 0.8815], ["Si", 0.4456, 0.3517, 0.8917], ["Si", 0.2463, 0.7433, 0.7922], ["O", 0.8398, 0.6593, 0.746], ["Si", 0.3462, 0.3225, 0.9481], ["O", 0.8974, 0.1788, 0.964], ["O", 0.551, 0.3178, 0.9093], ["O", 0.6338, 0.8501, 0.6256], ["O", 0.503, 0.1719, 0.7872], ["Si", 0.0439, 0.6414, 0.8403], ["N", 0.2587, 0.1354, 0.7706], ["N", 0.0132, 0.1196, 0.9177], ["O", 0.4883, 0.7156, 0.9707], ["O", 0.5064, 0.5089, 0.6253], ["O", 0.6701, 0.2799, 0.6287], ["O", 0.2942, 0.9044, 0.7854], ["O", 0.6535, 0.3588, 0.8211], ["N", 0.0854, 0.3889, 0.9028], ["O", 0.0919, 0.2988, 0.6851], ["O", 0.3533, 0.74, 0.8145], ["Si", 0.871, 0.0674, 0.94], ["O", 0.7808, 0.595, 0.6247], ["O", 0.3506, 0.9965, 0.863], ["O", 0.079, 0.9069, 0.7433], ["O", 0.3934, 0.1684, 0.6235], ["O", 0.0167, 0.777, 0.8424], ["O", 0.5157, 0.8486, 0.6742], ["O", 0.1937, 0.9925, 0.9211], ["O", 0.9563, 0.8141, 0.7918], ["In", 0.6807, 0.9776, 0.8821], ["Si", 0.2965, 0.6358, 0.8417], ["Si", 0.558, 0.3382, 0.7934], ["N", 0.8942, 0.5003, 0.8514], ["Si", 0.9763, 0.0947, 0.646], ["In", 0.8987, 0.3406, 0.6478], ["Si", 0.7616, 0.5009, 0.8357], ["O", 0.0143, 0.5263, 0.9608], ["N", 0.1363, 0.1257, 0.6582], ["Si", 0.6993, 0.3276, 0.9158], ["Si", 0.1748, 0.6879, 0.6374], ["O", 0.1476, 0.2277, 0.8153], ["N", 0.0517, 0.3616, 0.7859], ["O", 0.5945, 0.8329, 0.7293], ["Si", 0.5261, 0.6526, 0.8829], ["O", 0.0916, 0.6892, 0.9168], ["N", 0.8377, 0.8976, 0.7492], ["O", 0.1678, 0.5022, 0.7175], ["N", 0.4858, 0.4792, 0.958], ["Si", 0.7674, 0.8655, 0.6467], ["N", 0.5073, 0.998, 0.6268], ["Si", 0.3392, 0.0621, 0.79], ["O", 0.2473, 0.8875, 0.9646], ["N", 0.8345, 0.0052, 0.6692], ["Si", 0.2891, 0.0979, 0.8569]]}, "definitions": "The barrier for holes is the channel's valence edge less the insulator's, and that for electrons is the insulator's conduction edge less the channel's. By our own rule, the glass's valence edge passes over one filled level for every 20 anions, which in oxides usually puts it 0.2 to 0.7 eV under the highest, and with nitrogen can put it further. Its conduction edge passes over up to as many empty levels that are spread over fewer than ten atoms.", "run_times": ["r²SCAN and HSE06 on the channel's crystal (4 atoms): 11 s on 16 vCPUs (Intel Xeon).", "melt, quench and vibrations of the glass with PET-MAD, 6 runs (122 atoms): 2,942 to 3,242 s each on 4 vCPUs (AMD EPYC).", "r²SCAN relaxation of the glass in the DFT code, 5 runs (122 atoms): 268 to 362 s each on 16 vCPUs (Intel Xeon).", "levels of the glass in the DFT code, once with HSE06 and twice with dielectric-dependent PBE0, 5 runs (122 atoms): 294 to 440 s each on 16 vCPUs (Intel Xeon).", "r²SCAN relaxation of the glass in the DFT code, with no result: 646 s on 16 vCPUs (Intel Xeon).", "melt and quench of the insulator on the channel with PET-MAD, 10 runs (308 atoms): 714 to 1,751 s each on 16 vCPUs (AMD EPYC, Intel Xeon).", "r²SCAN relaxation of the stack in the DFT code, 10 runs (398 atoms): 426 to 1,520 s each on 16 vCPUs (Intel Xeon)."]}